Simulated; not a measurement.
{"formula": "CoNi8Rh4", "space_group": "C2/m", "property": "relaxed structure and formation energy", "method": {"name": "r²SCAN", "program": "dft", "known_error": "On magnetic metals in our tests, it missed measured formation enthalpies by 0.08 eV per atom and volumes by 2% on average. Its competing phases and elements may have used any of our builds. Put on one zero, their energies agreed within 0.13 meV per atom in nine of ten, but about one magnetic run in fifty ended in another state."}, "notes": ["A learned potential took the relaxation's first steps, and DFT finished it. No distortion of lower symmetry was looked for, except any that an order of spins or orbitals brings, so the crystal may be unstable against one.", "The hull is built from a list of measured and predicted phases of these elements, in the same method. Most of those were relaxed by a learned potential and then loosely by DFT, which in a few left the potential's cell as it was.", "In our tests the cohesive energies of 22 transition metals missed by 0.4 eV per atom on average, and a compound carries its elements' errors in proportion.", "The states at the Fermi level are averaged over about 0.1 eV.", "A label such as Ni1 counts that element's sites, in the structure's order.", "The formation energy is relative to ferromagnetic fcc Co (lower in r²SCAN than its usual form), ferromagnetic fcc Ni and fcc Rh.", "Our list of phases has no other structure of this formula, so none was compared.", "r²SCAN puts the magnetic metals Cr, Fe and Co too low in energy beside many of their compounds, so one that has been made can seem unstable, most of all where that element is among its competing phases. In our tests, the formation energies of CoSb, Co₂P, Zr₂Co, HfCo₂, FeGe, FeSi and Cr₃Si lay about 0.1 to 0.2 eV per atom above measured ones, but those of Pt's alloys with Cr or Fe (CrPt₃, FePt, FePt₃ and Fe₃Pt) lay about as far below.", "The calculation leaves out spin–orbit coupling, which is strong on Rh, and can change or remove the moments, and with them the order and any gap.", "r²SCAN can give a metal moments that are too large, or that the real one lacks, and can choose the wrong order."], "values": {"formation_energy_eV_per_atom": 0.001, "energy_above_hull_meV_per_atom": 7, "cohesive_energy_eV_per_atom": 4.9, "band_gap_eV": 0.0, "states_at_fermi_level_per_eV_per_atom": 0.93, "unenhanced_sommerfeld_coefficient_mJ_per_K2_per_mol_of_atoms": 2.19, "density_g_per_cm3": 10.21, "volume_Å3_per_atom": 11.76, "magnetic_order": "ferromagnetic", "kind_of_order_is_decided_in_this_method": true, "net_moment_μB_per_formula_unit": 12.17, "dimensions_of_bonding": 3, "is_polar": false, "nearest_neighbours_Å": {"Co–Rh": 2.51, "Ni–Ni": 2.51, "Ni–Rh": 2.52}, "neighbours": {"Co": "4 Rh at 2.51 Å and 8 Ni (2 at 2.52, 2 at 2.53 and 4 at 2.58 Å) [cuboctahedron]", "Ni1": "7 Ni at 2.52 to 2.59 Å, 1 Co at 2.53 Å and 4 Rh (1 at 2.54 and 3 at 2.56 Å) [cuboctahedron]", "Ni2": "7 Ni at 2.53 to 2.59 Å and 5 Rh (4 at 2.55 and 1 at 2.59 Å) [cuboctahedron]", "Ni3": "5 Ni (2 at 2.51, 2 at 2.52 and 1 at 2.53 Å), 3 Co (1 at 2.52 and 2 at 2.58 Å) and 4 Rh (2 at 2.55 and 2 at 2.56 Å) [cuboctahedron]", "Ni4": "6 Rh (1 at 2.52, 2 at 2.55 and 3 at 2.59 Å) and 6 Ni (3 at 2.54, 2 at 2.56 and 1 at 2.64 Å) [cuboctahedron]", "Rh1": "9 Ni (1 at 2.54, 4 at 2.55 and 4 at 2.59 Å) and 3 Rh (1 at 2.56 and 2 at 2.59 Å) [cuboctahedron]", "Rh2": "2 Co at 2.51 Å and 10 Ni (1 at 2.52, 4 at 2.55 and 5 at 2.56 Å) [cuboctahedron]"}, "shortest_distances_of_other_pairs_Å": {"Co–Co": 3.61}, "lowest_mixture_of_other_formulas": [{"formula": "Ni4Rh", "space_group": "I4/m", "share_of_atoms": 0.769, "formation_energy_eV_per_atom": -0.002, "structure_is_from": "Alexandria"}, {"formula": "Co7Rh6", "space_group": "R-3m", "share_of_atoms": 0.143, "formation_energy_eV_per_atom": -0.029, "structure_is_from": "our own calculations"}, {"formula": "Rh", "share_of_atoms": 0.088}], "energy_above_that_mixture_meV_per_atom": 7}, "structure": {"cell": {"a": 8.135, "b": 3.606, "c": 10.47, "beta": 95.18}, "sites": [["Co", "2a", 0, 0, 0], ["Ni", "4i", 0.082, 0, 0.7727], ["Ni", "4i", 0.229, 0, 0.3055], ["Ni", "4i", 0.3032, 0, 0.076], ["Ni", "4i", 0.4643, 0, 0.6203], ["Rh", "4i", 0.153, 0, 0.5409], ["Rh", "4i", 0.3903, 0, 0.8486]], "relaxed_in": "r²SCAN", "before_relaxation": {"source": "a calculated one from the Alexandria database", "space_group": "C2/m", "cell": {"a": 8.221, "b": 3.623, "c": 10.618, "beta": 94.96}, "sites": [["Co", "2a", 0, 0, 0], ["Ni", "4i", 0.08, 0, 0.7725], ["Ni", "4i", 0.2307, 0, 0.3055], ["Ni", "4i", 0.306, 0, 0.075], ["Ni", "4i", 0.4634, 0, 0.6201], ["Rh", "4i", 0.1528, 0, 0.5404], ["Rh", "4i", 0.388, 0, 0.848]]}}, "run_times": {"relaxation_and_ground_state": ["The learned potential PET-OMat, first guess at the structure, which DFT may not use (13 atoms): 7 s on 4 vCPUs (Intel Xeon).", "r²SCAN single point, 2 runs (13 atoms): 17 s (240 k-points, light settings) and 19 s (60 k-points, spin-polarised) on 4 vCPUs (AMD EPYC).", "r²SCAN single point, 55 runs (spin-polarised): from 11 s (13 atoms, 240 k-points, light settings) to 3.3 min (26 atoms, 120 k-points, light settings) on 16 vCPUs, summing to 30 min.", "r²SCAN relaxation, 2 runs (spin-polarised): 30 s (13 atoms, 288 k-points, 5 steps) and 30 s (26 atoms, 150 k-points, 4 steps) on 16 vCPUs (AMD EPYC).", "r²SCAN single point with band energies, 2 runs (13 atoms, 640 k-points, spin-polarised): 52 s (bands at 184 k-points) and 61 s (bands at 183 k-points) on 16 vCPUs (AMD EPYC).", "Together these used 8.9 vCPU-hours."]}}